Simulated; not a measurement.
{"material": "CuPd(110) on C-ended MoC(0001) (tungsten carbide structure)", "family": "metal films on conducting carbides and nitrides", "design": {"metal": "CuPd(110)", "substrate": "MoC(0001):C"}, "interface": "CuPd(110) on C-ended MoC(0001) (tungsten carbide structure)", "metal_structure": "caesium chloride", "model": "A clean film on a clean face, at 0 K. It is strained to a common cell with at least six of its atoms to a layer, and never to a smaller one or a multiple of that, even where the two lattices match, so it usually meets the face at many different sites. The work of adhesion is the work to part them, or twice the metal's surface energy if that is less. The contact angle follows from it by the Young–Dupré equation.", "method": "r²SCAN+rVV10 with PAW at 450 eV, in the DFT code. The learned potential PET-MAD searched for the face's reconstruction and the film's placing, and DFT relaxed the lowest that it found, with the ceramic's lower half held and the film's outer layers rigid. There is no dipole correction. Each material's crystal and surface energy, and an insulator's band edges, were calculated once beforehand, and aren't among this design's timed runs.", "check_against_measurements": {"summary": "The work of adhesion was compared with published wetting, mostly read at second hand (Samsonov 1980, Xiao 1996, Nicholas 1998, Frage 2002, and others). Nearly all is of liquid drops, whose works were divided by 0.78, the median ratio of the liquids' measured tensions to the calculated surface energies. Only six pairs on these crystals were scored, too few for a verdict. Changes between Ag, Cu, Co and Ni on TiN were 0.89 J/m² off, against 1.68 for predicting none. The one change of substrate was 2.7 J/m² off, against a single doubtful angle for Co on ZrN, so the least change is supported only for a change of metal. On TiN and TiC, Ag, Cu, Co and Sn came out 0.5 to 1.2 J/m² too high. Pairs that reacted in the laboratory or were disputed were left out, though some are allowed here, such as Co on TiC. The angle was not scored, and the height is unchecked. Those six are all on the rock salt structure. Two that were found later, Cu on Mo₂C and Ag on Ti₂SnC, were missed by 0.1 and 0.2 J/m². The second was calculated to wet fully, so its value is just twice silver's surface energy. The other structures are unchecked, as are films of Sb, Bi and compounds.", "properties": {"work of adhesion": {"bar": "missed, with an error in a change of 1.30 J/m² where at most 0.45 was allowed, on 4 independent changes where 8 were needed", "least_change_taken_as_resolved": "1.5 J/m²"}}}, "warnings": ["This face's ending names its highest atoms, or an ionic crystal's highest cation, which needn't make up its whole outer plane.", "The film is perfectly ordered, and none of its elements is let gather at a face. Its contact angle is only formal."], "work_of_adhesion_J_per_m2": 3.9, "work_to_part_J_per_m2": 4.63, "work_to_part_before_sides_relax_J_per_m2": 5.2, "work_to_part_by_PET_MAD_J_per_m2": 4.56, "given_back_as_sides_relax_J_per_m2": {"film": 0.17, "ceramic": 0.4}, "contact_angle_degrees": 0, "metal_surface_energy_J_per_m2": 1.95, "ceramic_surface_energy_mean_of_both_faces_J_per_m2": 5.04, "first_layer_above_highest_ceramic_atom_angstrom": 1.51, "first_layer_to_nearest_ceramic_atom": {"Cu–Mo": {"least_angstrom": 2.71, "mean_angstrom": 2.86, "film_atoms": 6, "film_atoms_near_the_least": 5, "near_means_within_angstrom": 0.35}, "Cu–C": {"least_angstrom": 1.86, "mean_angstrom": 1.97, "film_atoms": 6, "film_atoms_near_the_least": 6, "near_means_within_angstrom": 0.35}, "Pd–Mo": {"least_angstrom": 2.81, "mean_angstrom": 2.96, "film_atoms": 6, "film_atoms_near_the_least": 5, "near_means_within_angstrom": 0.35}, "Pd–C": {"least_angstrom": 1.93, "mean_angstrom": 2.06, "film_atoms": 6, "film_atoms_near_the_least": 6, "near_means_within_angstrom": 0.35}}, "in_the_top_angstrom_of_a_cell_of_the_bare_face": "1 C", "area_angstrom2": 73.1, "film_principal_strains": [-0.0, -0.0202], "angle_as_laid_between_film_shortest_in_plane_bond_and_face_shortest_repeat_degrees": 19.1, "k_mesh": [5, 2, 1], "crystals": ["MoC is indexed in P-6m2, with a = 2.906 Å, c = 2.815 Å, as DFT relaxed it. It started from the Materials Project's entry mp-2305, which PET-MAD relaxed first.", "CuPd is indexed in Pm-3m, with a = 2.966 Å, as DFT relaxed it. It started from the Crystallography Open Database's entry 9008813, which PET-MAD relaxed first."], "structure_relaxed_by_PET_MAD": {"cell_angstrom": [[0.0, 5.033, 0.0], [-14.53, 0.0, 0.0], [0.0, 0.0, 25.855]], "elements": ["Mo", "Mo", "Mo", "Mo", "Mo", "Mo", "Mo", "Mo", "Mo", "Mo", "C", "C", "C", "C", "C", "C", "C", "C", "C", "C", "Mo", "Mo", "Mo", "Mo", "Mo", "Mo", "Mo", "Mo", "Mo", "Mo", "C", "C", "C", "C", "C", "C", "C", "C", "C", "C", "Mo", "Mo", "Mo", "Mo", "Mo", "Mo", "Mo", "Mo", "Mo", "Mo", "C", "C", "C", "C", "C", "C", "C", "C", "C", "C", "Pd", "Pd", "Pd", "Pd", "Pd", "Pd", "Cu", "Cu", "Cu", "Cu", "Cu", "Cu", "Pd", "Pd", "Pd", "Pd", "Pd", "Pd", "Cu", "Cu", "Cu", "Cu", "Cu", "Cu", "Pd", "Pd", "Pd", "Pd", "Pd", "Pd", "Cu", "Cu", "Cu", "Cu", "Cu", "Cu", "Pd", "Pd", "Pd", "Pd", "Pd", "Pd", "Cu", "Cu", "Cu", "Cu", "Cu", "Cu"], "positions_angstrom": [[-11.624, 0.0, 5.5], [-13.077, 2.517, 5.5], [-8.718, 0.0, 5.5], [-10.171, 2.517, 5.5], [-5.812, 0.0, 5.5], [-7.265, 2.517, 5.5], [-2.906, 0.0, 5.5], [-4.359, 2.517, 5.5], [-14.53, 0.0, 5.5], [-1.453, 2.517, 5.5], [-11.624, 1.678, 6.826], [-13.077, 4.194, 6.826], [-8.718, 1.678, 6.826], [-10.171, 4.194, 6.826], [-5.812, 1.678, 6.826], [-7.265, 4.194, 6.826], [-2.906, 1.678, 6.826], [-4.359, 4.194, 6.826], [0.0, 1.678, 6.826], [-1.453, 4.194, 6.826], [-11.624, 0.0, 8.279], [-13.077, 2.517, 8.279], [-8.718, 0.0, 8.279], [-10.171, 2.517, 8.279], [-5.812, 0.0, 8.279], [-7.265, 2.517, 8.279], [-2.906, 0.0, 8.279], [-4.359, 2.517, 8.279], [0.0, 0.0, 8.279], [-1.453, 2.517, 8.279], [-11.618, 1.683, 9.663], [-13.073, 4.194, 9.636], [-8.721, 1.675, 9.646], [-10.173, 4.197, 9.653], [-5.812, 1.671, 9.635], [-7.263, 4.189, 9.653], [-2.903, 1.678, 9.651], [-4.358, 4.202, 9.659], [-0.0, 1.683, 9.653], [-1.457, 4.196, 9.648], [-11.618, 5.043, 11.144], [-13.078, 2.509, 11.139], [-8.712, 5.022, 11.128], [-10.173, 2.522, 11.149], [-5.811, 5.02, 11.145], [-7.264, 2.502, 11.133], [-2.912, 5.037, 11.135], [-4.355, 2.516, 11.12], [-14.541, 5.032, 11.113], [-1.447, 2.519, 11.13], [-11.6, 1.703, 12.445], [-13.09, 4.19, 12.256], [-8.704, 1.643, 12.339], [-10.174, 4.233, 12.39], [-5.797, 1.657, 12.269], [-7.281, 4.154, 12.432], [-2.904, 1.689, 12.363], [-4.352, 4.207, 12.428], [-14.558, 1.667, 12.414], [-1.459, 4.192, 12.374], [-3.14, 5.349, 13.914], [-15.668, 7.733, 13.922], [-5.816, 4.342, 13.967], [-10.857, 5.453, 13.998], [-8.027, 7.691, 13.962], [-13.045, 4.054, 14.214], [-5.733, 6.757, 14.131], [-3.661, 7.878, 13.792], [-8.383, 5.191, 13.776], [-13.137, 6.674, 13.825], [-10.588, 7.951, 13.823], [-15.176, 5.231, 13.811], [-4.514, 7.503, 16.181], [-2.158, 4.052, 16.111], [-7.048, 5.753, 16.11], [-11.834, 7.366, 16.068], [-9.396, 4.044, 16.034], [-14.242, 5.739, 16.12], [-4.568, 4.998, 16.126], [-2.138, 6.56, 16.06], [-6.932, 8.28, 16.169], [-11.803, 4.862, 16.27], [-9.426, 6.568, 15.979], [-14.306, 8.223, 16.187], [-3.349, 5.746, 18.258], [-15.458, 7.424, 18.258], [-5.771, 4.068, 18.258], [-10.614, 5.746, 18.258], [-8.193, 7.424, 18.258], [-13.036, 4.068, 18.258], [-5.771, 6.585, 18.258], [-3.349, 8.262, 18.258], [-8.193, 4.907, 18.258], [-13.036, 6.585, 18.258], [-10.614, 8.262, 18.258], [-15.458, 4.907, 18.258], [-4.56, 7.424, 20.355], [-2.139, 4.068, 20.355], [-6.982, 5.746, 20.355], [-11.825, 7.424, 20.355], [-9.404, 4.068, 20.355], [-14.247, 5.746, 20.355], [-4.56, 4.907, 20.355], [-2.138, 6.585, 20.355], [-6.982, 8.262, 20.355], [-11.825, 4.907, 20.355], [-9.403, 6.585, 20.355], [-14.247, 8.262, 20.355]]}, "structure_relaxed_by_DFT": {"cell_angstrom": [[0.0, 5.033, 0.0], [-14.53, 0.0, 0.0], [0.0, 0.0, 25.855]], "elements": ["Mo", "Mo", "Mo", "Mo", "Mo", "Mo", "Mo", "Mo", "Mo", "Mo", "C", "C", "C", "C", "C", "C", "C", "C", "C", "C", "Mo", "Mo", "Mo", "Mo", "Mo", "Mo", "Mo", "Mo", "Mo", "Mo", "C", "C", "C", "C", "C", "C", "C", "C", "C", "C", "Mo", "Mo", "Mo", "Mo", "Mo", "Mo", "Mo", "Mo", "Mo", "Mo", "C", "C", "C", "C", "C", "C", "C", "C", "C", "C", "Pd", "Pd", "Pd", "Pd", "Pd", "Pd", "Cu", "Cu", "Cu", "Cu", "Cu", "Cu", "Pd", "Pd", "Pd", "Pd", "Pd", "Pd", "Cu", "Cu", "Cu", "Cu", "Cu", "Cu", "Pd", "Pd", "Pd", "Pd", "Pd", "Pd", "Cu", "Cu", "Cu", "Cu", "Cu", "Cu", "Pd", "Pd", "Pd", "Pd", "Pd", "Pd", "Cu", "Cu", "Cu", "Cu", "Cu", "Cu"], "positions_angstrom": [[-11.624, 0.0, 5.5], [-13.077, 2.517, 5.5], [-8.718, 0.0, 5.5], [-10.171, 2.517, 5.5], [-5.812, 0.0, 5.5], [-7.265, 2.517, 5.5], [-2.906, 0.0, 5.5], [-4.359, 2.517, 5.5], [-14.53, 0.0, 5.5], [-1.453, 2.517, 5.5], [-11.624, 1.678, 6.826], [-13.077, 4.194, 6.826], [-8.718, 1.678, 6.826], [-10.171, 4.194, 6.826], [-5.812, 1.678, 6.826], [-7.265, 4.194, 6.826], [-2.906, 1.678, 6.826], [-4.359, 4.194, 6.826], [0.0, 1.678, 6.826], [-1.453, 4.194, 6.826], [-11.624, 0.0, 8.279], [-13.077, 2.517, 8.279], [-8.718, 0.0, 8.279], [-10.171, 2.517, 8.279], [-5.812, 0.0, 8.279], [-7.265, 2.517, 8.279], [-2.906, 0.0, 8.279], [-4.359, 2.517, 8.279], [0.0, 0.0, 8.279], [-1.453, 2.517, 8.279], [-11.616, 1.682, 9.646], [-13.072, 4.195, 9.641], [-8.725, 1.68, 9.635], [-10.169, 4.197, 9.64], [-5.812, 1.675, 9.639], [-7.265, 4.193, 9.632], [-2.901, 1.682, 9.642], [-4.355, 4.199, 9.64], [-0.001, 1.683, 9.637], [-1.46, 4.198, 9.64], [-11.606, 5.05, 11.134], [-13.076, 2.503, 11.124], [-8.714, 5.019, 11.1], [-10.166, 2.517, 11.129], [-5.816, 5.012, 11.126], [-7.278, 2.508, 11.125], [-2.908, 5.04, 11.126], [-4.353, 2.526, 11.118], [-14.544, 5.044, 11.107], [-1.448, 2.522, 11.119], [-11.606, 1.713, 12.386], [-13.09, 4.191, 12.235], [-8.709, 1.609, 12.316], [-10.158, 4.206, 12.35], [-5.816, 1.651, 12.247], [-7.288, 4.168, 12.363], [-2.911, 1.689, 12.335], [-4.349, 4.206, 12.37], [-14.547, 1.672, 12.366], [-1.445, 4.18, 12.341], [-3.209, 5.431, 13.918], [-15.61, 7.738, 13.9], [-5.83, 4.307, 13.902], [-10.823, 5.499, 13.906], [-8.013, 7.628, 13.926], [-13.023, 4.068, 14.157], [-5.678, 6.728, 14.1], [-3.605, 7.969, 13.769], [-8.338, 5.12, 13.782], [-13.114, 6.656, 13.776], [-10.603, 7.994, 13.814], [-15.222, 5.242, 13.786], [-4.5, 7.475, 16.126], [-2.15, 4.07, 16.049], [-7.038, 5.781, 16.059], [-11.833, 7.386, 16.027], [-9.378, 4.03, 15.98], [-14.227, 5.761, 16.055], [-4.579, 4.957, 16.079], [-2.118, 6.578, 16.014], [-6.92, 8.309, 16.107], [-11.779, 4.881, 16.19], [-9.437, 6.548, 15.94], [-14.301, 8.249, 16.126], [-3.343, 5.755, 18.183], [-15.452, 7.432, 18.183], [-5.765, 4.077, 18.183], [-10.608, 5.755, 18.183], [-8.187, 7.432, 18.183], [-13.03, 4.077, 18.183], [-5.765, 6.594, 18.183], [-3.343, 8.271, 18.183], [-8.187, 4.916, 18.183], [-13.03, 6.594, 18.183], [-10.608, 8.271, 18.183], [-15.451, 4.916, 18.183], [-4.554, 7.432, 20.28], [-2.132, 4.077, 20.28], [-6.976, 5.755, 20.28], [-11.819, 7.432, 20.28], [-9.397, 4.077, 20.28], [-14.241, 5.755, 20.28], [-4.554, 4.916, 20.28], [-2.132, 6.594, 20.28], [-6.976, 8.271, 20.28], [-11.819, 4.916, 20.28], [-9.397, 6.594, 20.28], [-14.241, 8.271, 20.28]]}, "work_of_adhesion_is_capped": "The calculated work to part is larger than the metal's own work of cohesion, so the work of adhesion is the latter. The work to part is the interface's, and a margin of under about 0.1 J/m² doesn't settle which would break first.", "run_times": ["search of a film's placings with PET-MAD (108 atoms): 131 s on 16 vCPUs (AMD EPYC).", "r²SCAN+rVV10 relaxation of a slab, 5 runs (48 to 108 atoms): 29 to 406 s each on 16 vCPUs (AMD EPYC, Intel Xeon)."]}